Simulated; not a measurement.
{"material": "amorphous SiO₂/largely crystalline HfO₂ with an oxide layer of Ga, at 10.9×10¹⁴ cations/cm²", "family": "thinner and thicker dipole layers between amorphous silica and largely crystalline hafnia", "design": {"dopant": "Ga", "codopant": null, "share": 50, "cations": 12}, "added_cations_1e14_per_cm2": {"Ga": 10.88}, "method": "Learned potentials made this structure. NEP89 quenched the two films, and PET-MAD relaxed them, and then, with every mass set to 25 u, melted the middle of the stack at 5000 K, held it at 3200 K for 4.5 ps, cooled it to 1400 K in 9 ps and then to 100 K, and relaxed it. r²SCAN at 500 eV (PAW, Γ point, dipole correction) then relaxed it for up to 12 steps, towards 0.12 eV/Å. Atoms tagged 0 stayed where the potentials put them, and those tagged 2 moved as one body. The undoped stacks' and crystalline oxides' values were calculated beforehand in the DFT code, with the same PAW files. A threshold shift is the vacuum step of a blank, which is the same stack with a layer of HfO₂, less this stack's. The blank's layer has as many cations as this one. What HSE06 adds to the blank is taken from a blank with eight. No cell was tested for whether bonds still join the silica to the hafnia.", "check_against_measurements": "At this dose the method failed its check. With La, Al and Y, mean shifts from the blank were 0.37 V off, where predicting no shift gives 0.29, though the three came out in the measured order. From the stack with no layer, which wasn't the check's zero, they were 0.20 V off. The measured values were interpolated or scaled from other doses, and the other elements and quantities are unchecked at this one. No measured shift was compared for Ga.", "limits": "There is no silicon channel, gate metal or fixed charge, and the layer was put at the interface by hand. The potentials have no explicit long-range electrostatics. PET-MAD's energies favour large dipoles more than r²SCAN's do, so it probably exaggerates differences between layers. The slab's free faces can set its gap. The melt's height is fixed by an assumed volume for each oxide, which the added thickness mostly repeats.", "note": "This is one small glass. Its step scatters from glass to glass by 0.6 to 1.2 V, depending on the layer, so only the mean of many is a prediction. A state's shares are as the DFT code divides it among the atoms, and another division would give other shares.", "zero_of_the_shifts": "The blank only adds HfO₂ to HfO₂, which should shift nothing, yet its vacuum step lies 0.41 ± 0.05 V from that of the stack with no layer, for an unknown cause. So the zero of these shifts is unsure by about that much, and those from the blank were mostly more negative than the measured ones.", "threshold_shift_of_all_cells_V": {"mean": 0.132, "standard_error": 0.076, "cells": 128, "mean_from_the_stack_with_no_layer": 0.542}, "r2SCAN": {"vacuum_step_hafnia_less_silica_eV": -1.051, "slab_gap_eV": 3.591, "highest_filled_state_shares": {"Si": 0.0, "O": 0.94, "Hf": 0.0, "Ga": 0.06}, "lowest_empty_state_shares": {"Si": 0.03, "O": 0.57, "Hf": 0.08, "Ga": 0.31}, "threshold_shift_V": -0.861, "largest_force_left_eV_per_angstrom": 0.103, "dopants": {"Ga": {"effective_coordination_number": 3.82, "oxygen_bond_angstrom": 1.848, "share_of_its_oxygens_on_Si": 0.26, "share_of_its_oxygens_on_Hf": 0.55}}, "Si_O_Si_bridges": 43, "oxygens_on_one_Si": 9, "O_O_bonds": 0}, "structure_from_the_learned_potentials": {"cell_angstrom": [10.5, 10.5, 30.0], "elements": "Si O Si O O O O O O Si O O O O Si Si O Si O Si O O O O Si O Si Si O O Si O O Si Si Si O O O Si O Si O O O Si Si Si Si O O O O O O O O O O O Si Si O O Si O O Si O O O O O O O Hf Hf O O Hf O O O Hf O O Hf O Hf O O Hf O Hf O O Hf Hf O O Hf O O Hf O O O O Hf Hf Hf O O O O O Hf O Hf O O O O O O O O Hf Hf O O O Hf Hf Hf O O O O O O Hf Hf O O O Ga O Ga O Ga O O O O O Ga O Ga Ga O O Ga Ga O Ga O Ga O O Ga O Ga O", "tags": "000101000011010100011110011110011111011001010010000110010001110111100011112121111121212121212111112212112121222211122122222112111221221212221222111111111111111111111111111111", "positions_angstrom": [[9.522, 5.212, 6.658], [1.116, 10.161, 7.868], [8.882, 2.516, 6.651], [0.399, 9.187, 12.451], [2.77, 6.05, 5.826], [8.248, 2.835, 12.916], [8.828, 3.955, 5.874], [6.67, 3.954, 9.224], [2.35, 8.626, 5.943], [1.227, 9.735, 6.279], [10.035, 8.747, 18.402], [7.907, 6.022, 12.484], [7.623, 1.512, 6.384], [4.302, 8.398, 10.183], [9.323, 7.994, 6.598], [3.386, 4.58, 9.441], [2.025, 3.406, 5.563], [4.542, 7.228, 9.109], [2.175, 1.933, 7.614], [0.797, 9.772, 10.945], [8.461, 1.229, 10.791], [0.843, 0.781, 10.184], [1.068, 9.019, 20.499], [5.944, 7.46, 8.29], [6.15, 8.318, 6.91], [3.159, 0.316, 9.416], [8.074, 6.066, 16.046], [10.112, 7.98, 9.65], [5.168, 5.633, 13.914], [8.635, 5.38, 8.026], [1.447, 2.0, 6.156], [4.879, 10.412, 11.586], [6.196, 2.322, 11.18], [6.264, 9.707, 12.102], [9.077, 5.666, 11.474], [1.649, 5.45, 11.947], [1.71, 0.561, 5.436], [4.18, 3.188, 9.741], [6.146, 8.396, 12.98], [3.375, 7.465, 6.394], [9.518, 6.581, 5.815], [7.495, 1.784, 12.012], [7.717, 8.217, 6.49], [4.471, 5.763, 9.718], [3.365, 7.484, 8.019], [2.111, 4.739, 6.539], [1.877, 8.509, 12.854], [8.258, 4.146, 9.001], [6.875, 0.624, 7.55], [3.033, 4.495, 7.835], [9.944, 7.774, 8.104], [7.849, 9.923, 16.987], [0.034, 5.408, 12.126], [5.924, 9.937, 7.002], [8.842, 2.826, 8.249], [9.61, 9.491, 10.219], [4.935, 7.755, 5.939], [0.576, 4.932, 7.038], [10.242, 9.147, 5.909], [1.123, 8.392, 10.032], [8.228, 10.35, 10.012], [5.737, 2.712, 9.677], [5.98, 1.523, 8.543], [9.285, 6.931, 10.463], [3.752, 9.863, 10.588], [8.85, 4.394, 10.471], [6.969, 7.22, 15.537], [1.67, 0.915, 8.766], [10.326, 1.927, 6.279], [8.086, 10.448, 8.395], [2.126, 4.949, 10.42], [2.092, 7.009, 12.284], [6.332, 9.926, 19.177], [9.532, 6.714, 15.926], [1.411, 4.733, 24.56], [3.341, 2.816, 17.288], [8.416, 6.178, 23.03], [8.395, 1.057, 20.821], [5.354, 3.845, 17.036], [10.04, 7.719, 20.39], [7.341, 1.802, 18.576], [4.423, 9.04, 16.752], [6.659, 2.342, 22.554], [10.22, 2.277, 20.321], [1.405, 2.289, 24.497], [10.464, 3.539, 15.116], [3.16, 3.585, 24.136], [3.238, 6.521, 19.189], [6.661, 3.592, 24.14], [3.648, 3.92, 19.159], [4.914, 9.984, 24.556], [3.023, 2.396, 20.491], [10.158, 7.585, 22.539], [2.853, 8.051, 20.474], [8.314, 8.848, 20.35], [8.642, 3.545, 20.723], [8.327, 10.325, 18.9], [4.47, 10.305, 18.501], [6.664, 10.312, 22.743], [8.417, 9.99, 24.554], [6.855, 2.473, 20.441], [3.164, 5.056, 22.744], [5.157, 6.43, 20.837], [6.304, 8.17, 20.464], [10.161, 10.311, 22.733], [3.365, 3.617, 15.389], [3.159, 2.335, 22.548], [9.839, 3.51, 18.472], [4.914, 0.926, 23.034], [10.164, 8.839, 24.122], [1.412, 0.923, 23.022], [10.153, 2.339, 22.542], [1.781, 7.16, 16.93], [1.346, 6.48, 20.93], [8.486, 6.305, 20.818], [8.412, 2.297, 24.506], [4.914, 6.174, 23.033], [7.684, 2.094, 15.703], [3.166, 8.837, 24.126], [6.674, 7.59, 22.548], [3.168, 7.583, 22.544], [3.166, 10.308, 22.736], [4.908, 4.736, 24.564], [3.039, 1.33, 18.81], [2.762, 9.258, 18.768], [1.414, 7.542, 24.492], [4.961, 1.648, 20.773], [1.699, 5.259, 19.198], [8.544, 4.968, 19.294], [8.424, 7.546, 24.505], [6.663, 5.063, 22.751], [7.764, 5.605, 17.565], [8.412, 0.93, 23.028], [1.413, 6.17, 23.026], [5.057, 5.536, 18.832], [4.907, 2.292, 24.51], [6.082, 7.358, 18.6], [4.919, 7.543, 24.503], [8.413, 4.74, 24.561], [10.163, 5.057, 22.74], [4.547, 9.141, 20.59], [6.669, 8.84, 24.132], [10.16, 3.586, 24.132], [1.415, 9.984, 24.547], [6.519, 4.302, 19.586], [1.793, 4.365, 17.441], [1.085, 0.684, 15.338], [7.08, 9.457, 10.687], [4.714, 4.909, 15.462], [1.42, 1.223, 20.962], [5.666, 7.688, 16.772], [10.24, 0.791, 18.876], [1.426, 9.896, 16.627], [4.591, 6.176, 16.837], [1.33, 3.672, 20.376], [7.038, 0.445, 12.874], [0.038, 7.382, 17.222], [2.47, 9.651, 11.637], [6.437, 2.331, 17.046], [8.683, 3.327, 14.58], [9.874, 0.559, 14.724], [4.872, 1.304, 17.125], [0.321, 3.376, 16.914], [1.055, 9.993, 18.552], [2.432, 8.742, 14.313], [2.642, 8.548, 16.166], [7.807, 4.84, 15.054], [8.433, 0.387, 15.65], [2.276, 4.441, 12.992], [1.523, 1.98, 16.694], [1.916, 3.214, 14.224], [1.963, 1.451, 13.969], [6.552, 6.686, 13.513], [10.32, 6.207, 18.856]]}, "structure_after_r2SCAN": {"cell_angstrom": [10.5, 10.5, 30.0], "elements": "Si O Si O O O O O O Si O O O O Si Si O Si O Si O O O O Si O Si Si O O Si O O Si Si Si O O O Si O Si O O O Si Si Si Si O O O O O O O O O O O Si Si O O Si O O Si O O O O O O O Hf Hf O O Hf O O O Hf O O Hf O Hf O O Hf O Hf O O Hf Hf O O Hf O O Hf O O O O Hf Hf Hf O O O O O Hf O Hf O O O O O O O O Hf Hf O O O Hf Hf Hf O O O O O O Hf Hf O O O Ga O Ga O Ga O O O O O Ga O Ga Ga O O Ga Ga O Ga O Ga O O Ga O Ga O", "tags": "000101000011010100011110011110011111011001010010000110010001110111100011112121111121212121212111112212112121222211122122222112111221221212221222111111111111111111111111111111", "positions_angstrom": [[9.522, 5.212, 6.658], [1.116, 10.161, 7.868], [8.882, 2.516, 6.651], [0.45, 9.165, 12.432], [2.77, 6.05, 5.826], [8.331, 2.892, 12.725], [8.828, 3.955, 5.874], [6.67, 3.954, 9.224], [2.35, 8.626, 5.943], [1.227, 9.735, 6.279], [10.039, 8.893, 18.116], [7.96, 6.18, 12.279], [7.623, 1.512, 6.384], [4.341, 8.422, 10.167], [9.323, 7.994, 6.598], [3.377, 4.579, 9.43], [2.025, 3.406, 5.563], [4.542, 7.228, 9.109], [2.175, 1.933, 7.614], [0.856, 9.797, 10.95], [8.498, 1.205, 10.739], [0.854, 0.802, 10.193], [1.155, 9.168, 20.118], [5.944, 7.46, 8.29], [6.15, 8.318, 6.91], [3.157, 0.318, 9.402], [8.213, 6.176, 15.7], [10.237, 7.996, 9.622], [5.262, 5.575, 13.582], [8.635, 5.38, 8.026], [1.447, 2.0, 6.156], [4.904, 10.489, 11.525], [6.211, 2.305, 11.149], [6.263, 9.761, 12.06], [9.175, 5.639, 11.432], [1.65, 5.399, 11.876], [1.71, 0.561, 5.436], [4.182, 3.196, 9.738], [6.066, 8.457, 12.918], [3.375, 7.465, 6.394], [9.518, 6.581, 5.815], [7.541, 1.798, 11.933], [7.717, 8.217, 6.49], [4.449, 5.77, 9.73], [3.365, 7.484, 8.019], [2.111, 4.739, 6.539], [1.919, 8.447, 12.801], [8.258, 4.146, 9.001], [6.875, 0.624, 7.55], [3.033, 4.495, 7.835], [9.944, 7.774, 8.104], [7.907, 9.989, 16.627], [0.055, 5.256, 12.185], [5.924, 9.937, 7.002], [8.842, 2.826, 8.249], [9.637, 9.449, 10.227], [4.935, 7.755, 5.939], [0.576, 4.932, 7.038], [10.242, 9.147, 5.909], [1.223, 8.494, 9.957], [8.266, 10.315, 9.995], [5.733, 2.715, 9.663], [5.98, 1.523, 8.543], [9.627, 6.83, 10.437], [3.775, 9.879, 10.567], [8.891, 4.379, 10.444], [7.032, 7.252, 15.199], [1.67, 0.915, 8.766], [10.326, 1.927, 6.279], [8.086, 10.448, 8.395], [2.064, 4.942, 10.324], [2.051, 6.969, 12.163], [6.448, 10.027, 18.853], [9.609, 6.954, 15.549], [1.497, 4.887, 24.191], [3.466, 2.856, 16.978], [8.502, 6.332, 22.661], [8.487, 1.201, 20.466], [5.474, 3.946, 16.709], [10.102, 7.85, 20.053], [7.458, 1.908, 18.234], [4.526, 9.112, 16.5], [6.745, 2.496, 22.185], [10.308, 2.44, 19.953], [1.49, 2.444, 24.128], [10.636, 3.535, 14.833], [3.246, 3.739, 23.767], [3.379, 6.633, 18.855], [6.747, 3.746, 23.772], [3.786, 4.024, 18.783], [5.0, 10.138, 24.188], [3.087, 2.577, 20.13], [10.244, 7.739, 22.17], [2.935, 8.158, 20.116], [8.404, 9.004, 20.054], [8.728, 3.688, 20.387], [8.417, 10.437, 18.54], [4.571, 10.416, 18.245], [6.75, 10.466, 22.374], [8.503, 10.144, 24.186], [6.946, 2.589, 20.085], [3.25, 5.21, 22.376], [5.264, 6.539, 20.492], [6.426, 8.274, 20.104], [10.247, 10.465, 22.364], [3.532, 3.538, 15.065], [3.245, 2.489, 22.18], [9.89, 3.612, 18.098], [5.0, 1.081, 22.666], [10.25, 8.993, 23.754], [1.498, 1.078, 22.653], [10.239, 2.493, 22.174], [1.78, 7.143, 16.882], [1.431, 6.624, 20.534], [8.536, 6.461, 20.462], [8.498, 2.451, 24.137], [5.0, 6.329, 22.664], [7.77, 2.173, 15.392], [3.251, 8.992, 23.758], [6.76, 7.744, 22.179], [3.254, 7.738, 22.175], [3.252, 10.462, 22.367], [4.994, 4.89, 24.196], [3.103, 1.418, 18.507], [2.839, 9.34, 18.366], [1.5, 7.696, 24.123], [5.043, 1.759, 20.392], [1.767, 5.496, 18.672], [8.629, 5.089, 18.953], [8.51, 7.7, 24.136], [6.749, 5.217, 22.382], [7.89, 5.731, 17.212], [8.498, 1.085, 22.659], [1.499, 6.324, 22.657], [5.161, 5.622, 18.485], [4.993, 2.447, 24.141], [6.214, 7.437, 18.253], [5.005, 7.697, 24.134], [8.499, 4.894, 24.192], [10.249, 5.211, 22.372], [4.631, 9.242, 20.202], [6.755, 8.994, 23.764], [10.245, 3.74, 23.763], [1.501, 10.138, 24.178], [6.622, 4.41, 19.234], [1.916, 4.357, 17.067], [1.136, 0.62, 15.045], [7.097, 9.46, 10.673], [4.774, 4.934, 15.146], [1.497, 1.397, 20.606], [5.771, 7.77, 16.452], [10.325, 0.94, 18.513], [1.344, 9.788, 16.333], [4.64, 6.276, 16.472], [1.407, 3.841, 19.883], [7.092, 0.472, 12.847], [0.038, 7.585, 16.906], [2.523, 9.629, 11.636], [6.544, 2.433, 16.724], [8.861, 3.37, 14.351], [9.925, 0.65, 14.426], [5.006, 1.381, 16.864], [0.451, 3.318, 16.629], [1.126, 10.124, 18.278], [2.534, 8.593, 14.238], [2.745, 8.519, 16.118], [8.037, 4.925, 14.74], [8.423, 0.438, 15.249], [2.412, 4.401, 12.825], [1.664, 1.926, 16.362], [2.041, 3.105, 13.978], [2.043, 1.346, 13.667], [6.578, 6.738, 13.301], [10.334, 6.342, 18.516]]}, "run_times": ["melt and quench of 2 cells with the learned potential PET-MAD, 64 runs (174 atoms): 2,351 to 6,699 s each on 4 vCPUs (AMD EPYC, Intel Xeon).", "r²SCAN relaxation, 128 runs (174 atoms): 99 to 1,350 s each on 16 vCPUs (AMD EPYC, Intel Xeon).", "HSE06 single point, 4 runs (174 atoms): 418 to 975 s each on 16 vCPUs (AMD EPYC, Intel Xeon)."]}